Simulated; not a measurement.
{"fragment": "CHCCH", "formula": "C3H2", "face": "CoSi₂(110)", "about": "Part of a network of reactions for the thermal atomic layer deposition of CoSi2 on itself. The slab was cut from the crystal at rev-vdW-DF2's lattice (a = 5.349 Å), and is 7.6 Å thick, with its lowest 60% of atoms held and Co and Si outermost. In rev-vdW-DF2 its surface energy is 16% above that of the lowest face that was tried, (111), at chemical potentials midway between those of the film's equilibria with its two neighbouring solids. In rev-vdW-DF2's tests of this slab with Cl, CO and an adatom, a finer k-mesh than the energies' moved an energy of adsorption by up to 0.03 eV (1.8%), a wider cell (where the site was the same) by 0.02 eV (1.3%), and more held layers by 0.03 eV (1.8%), where the percentages are of those energies' mean size.", "method": "Plane-wave PAW DFT. rev-vdW-DF2 made the structures and vibrations, from starts that learned potentials proposed, and r²SCAN+rVV10, optB88-vdW and RPBE are single points on those structures. optB88-vdW is close kin to rev-vdW-DF2, so their agreement shows little, and RPBE has no dispersion, so it binds large fragments too weakly. A star marks what is adsorbed. Each fragment is alone in its cell on a clean face, where a film that grows is crowded and rough. Energies are electronic, with no zero-point energy unless they say so. The slab is Co30Si60, with its lowest 54 atoms held, in a cell of 1.21 nm² by 22.5 Å, with a dipole correction. Its k-mesh is 2×2 shifted for structures and 3×3 shifted for energies, which are extrapolated from a Gaussian smearing of 0.2 eV. Each energy had a search for lower electronic states. rev-vdW-DF2's also tested for a magnet, and the other methods have spin only where it found one. Free molecules and solids were relaxed in rev-vdW-DF2 too, in cells and meshes of their own, and each method has one cutoff for them and the slab. Atoms count as bonded within 1.22 times the sum of their covalent radii plus 0.1 Å, and hollows of different stacking aren't told apart. Wavenumbers are with the slab held still, so by the reduced mass the stretch of a bond to one of its atoms is too low, by up to about half where that atom is much the lighter.", "search": "The learned potential PET-MAD relaxed 112 starts, which were made by docking it at random sites. It then tried 64 changes to the lowest. Another learned potential relaxed 144 more starts. DFT relaxed 5 of the proposed structures.", "known_errors": ["Against 9 binding energies of H, O and small molecules on Ru, Rh and Ir, derived from measurements, the mean absolute error was 0.33 eV (29% of the mean size) in rev-vdW-DF2, 0.49 (43%) in r²SCAN+rVV10, 0.33 (29%) in optB88-vdW and 0.29 (25%) in RPBE. In rev-vdW-DF2, all of them were too strong. RPBE's error is mostly that of NH₃ and two alkanes, which it binds too weakly or not at all. In rev-vdW-DF2, 7 differences between them of over 0.2 eV (0.61 on average) were 25% off, and 100% had the right sign. So rev-vdW-DF2 missed our pass mark (0.2 eV and 25%, with differences under 50% off and 85% right in sign). Trends between faces are barely tested. No measured case had a halogen, a precursor or a large ligand, or was on Mo or a compound.", "A random 75 early fragments were searched again, about three times as hard and from another seed. In rev-vdW-DF2 that found a state over 0.1 eV lower (3% of a mean formation energy) in 6 of them, by at most 0.8 eV. The larger ones among them had had about 50 to 65 starts on PET-MAD, where later ones have 112."], "first_starts_that_became_something_else_on_PET-MAD": {"cyclo[CCHCH]*": 1}, "formation_energy_eV": {"reaction": "3 CH4(g) → CHCCH* + 5 H2(g)", "rev-vdW-DF2": 4.03, "r²SCAN+rVV10": 4.34, "optB88-vdW": 4.0, "RPBE": 4.88, "range": "0.88 eV, 20% of their mean size (0.34 eV without RPBE)", "signs": "agree"}, "in_rev-vdW-DF2": {"bonded": "C to 1 Co and 1 Si (×2); C to 1 Si", "bonds_to_the_slab_Å": {"C1–Si(s)": [1.89], "C1–Co(s)": [2.07], "C3–Co(s)": [2.04], "C3–Si(s)": [2.32], "C4–Si(s)": [1.87]}, "own_bonds_Å": {"C1–H2": 1.1, "C1–C3": 1.37, "C3–C4": 1.33, "C4–H5": 1.09}, "bader_charge_e": -1.54, "bader_charges_e": {"C1": -0.71, "H2": 0.08, "C3": -0.34, "C4": -0.65, "H5": 0.08}, "work_function_eV": {"clean": 5.09, "with_it": 4.82}, "d_band_centre_of_the_bonded_atoms_when_clean_eV": -1.17, "largest_move_of_a_slab_atom_Å": 0.32, "poses_and_their_eV_above_it_on_the_structures_mesh": [["C to 1 Co and 1 Si (×2); C to 2 Si", -0.01], ["C to 1 Co and 1 Si (×2); C to 1 Si", 0.0], ["C to 1 Si; C to 1 Co and 1 Si (×2)", 0.05], ["C to 1 Co and 1 Si (×2); C to 1 Si", 0.05], ["C to 1 Co and 1 Si (×2); C to 1 Co", 0.19]], "structure_Å": "C1 0.00 0.00 1.56; H2 0.68 -0.18 2.40; C3 -0.79 1.11 1.49; C4 -1.74 2.04 1.63; H5 -2.53 2.10 2.38; Co(s) 0.64 1.26 0.06; Si(s) 0.16 -1.14 0.06; Si(s) -1.24 2.85 0.02"}, "run_times": ["a search for a fragment's poses with the learned potential PET-MAD (95 atoms): 619 s on 16 vCPUs (AMD EPYC).", "relaxations with a learned potential, and not DFT (95 atoms): 25 s on one shared H100.", "rev-vdW-DF2 relaxation of a slab, 6 runs (90 to 95 atoms): 25 to 128 s each on 16 vCPUs (AMD EPYC, Intel Xeon).", "rev-vdW-DF2 single point on a slab, with a search for lower electronic states, 4 runs (90 to 95 atoms): 28 to 308 s each on 16 vCPUs (AMD EPYC).", "r²SCAN+rVV10 single point on a slab, with a search for lower electronic states, 2 runs (90 to 95 atoms): 192 to 234 s each on 16 vCPUs (Intel Xeon).", "optB88-vdW single point on a slab, with a search for lower electronic states, 2 runs (90 to 95 atoms): 46 to 57 s each on 16 vCPUs (AMD EPYC, Intel Xeon).", "RPBE single point on a slab, with a search for lower electronic states, 2 runs (90 to 95 atoms): 50 to 66 s each on 16 vCPUs (Intel Xeon).", "rev-vdW-DF2 force constants of an adsorbate by finite differences in the DFT code (95 atoms): 493 s on 16 vCPUs (AMD EPYC)."]}